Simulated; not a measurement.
{"formula": "YHf2NiCu2Al3", "space_group": "Amm2", "property": "orbital make-up of the electronic states", "method": {"name": "r²SCAN, with Löwdin's projections of the states", "program": "our DFT code", "known_error": "In our tests on 61 crystals, our DFT code and VASP agreed within 0.05 eV on a centre and 1 point on a share nine times in ten, but another choice of orbitals often changes a share by 10 to 60% of itself, and typically moves a centre by 0.1 eV, or by 0.3 for an early metal's d and 0.7 for a metal's p."}, "notes": ["Our DFT code projects the states on free atoms' orbitals, made orthogonal by Löwdin's method, and our own script averages over energy, so counts and shares are approximate.", "A shell's centre is the mean energy of the middle 80% of its filled states, over all its element's atoms, and its marks are the means around their 10% and 90% points. Its count includes its share of the bonds, so a formally empty shell has one too.", "Energies are from the Fermi level, and states are counted down to −12 eV, or −17 for Y 4d, Hf 5d and Al 3p. A shell may have gaps between its marks, so its centre is a mean and needn't be a level. Weight in a distant band can pull a mark far out, and the centre too.", "Densities of states are of both spins, and are converged to about 5%, except beside narrow peaks and in dips. Those at the Fermi level are averaged over about 0.1 eV, so beside a steep edge they take in its tail.", "The rest of the states lies in shells that aren't named, such as most elements' outer s, or in no orbital, as between the atoms. Most metals' empty p shells aren't projected on, so their neighbours' counts and shares take in part of that weight.", "The d shell of Y is wide enough to take in part of the neighbours' states, so its weight in the filled states and at the Fermi level can be too high.", "These states are calculated without spin–orbit coupling, which would split Hf 5d."], "structure": {"cell": {"a": 4.025, "b": 11.439, "c": 6.544}, "sites": [["Y", "2a", 0, 0, 0], ["Hf", "4d", 0, 0.2045, 0.3844], ["Ni", "2a", 0, 0, 0.5709], ["Cu", "4e", 0.5, 0.1724, 0.09], ["Al", "2b", 0.5, 0, 0.3497], ["Al", "4e", 0.5, 0.1223, 0.7032]], "relaxed_in": "r²SCAN", "starting_structure": "a calculated one from the Open Quantum Materials Database"}, "values": {"filled_shells": {"Y 4d": {"electrons_per_atom": 2.3, "centre_eV": -2.15, "lower_mark_eV": -5.3, "upper_mark_eV": -0.2}, "Hf 5d": {"electrons_per_atom": 3.1, "centre_eV": -2.02, "lower_mark_eV": -5.0, "upper_mark_eV": -0.2}, "Ni 3d": {"electrons_per_atom": 8.9, "centre_eV": -2.28, "lower_mark_eV": -3.2, "upper_mark_eV": -1.1}, "Cu 3d": {"electrons_per_atom": 9.6, "centre_eV": -3.53, "lower_mark_eV": -4.1, "upper_mark_eV": -2.7}, "Al 3p": {"electrons_per_atom": 2.5, "centre_eV": -2.91, "lower_mark_eV": -6.4, "upper_mark_eV": -0.5}}, "states_at_the_fermi_level_per_eV_per_atom": 0.58, "mean_states_per_eV_per_atom_in_ranges_from_the_fermi_level": {"−1.5 to 0 eV": 0.7, "−0.3 to 0 eV": 0.8, "0 to 0.3 eV": 0.5, "0 to 1.5 eV": 0.44}, "shares_at_the_fermi_level_percent": {"Hf 5d": 41, "Al 3p": 19, "Y 4d": 16, "Cu 3d": 6, "Ni 3d": 5, "the rest": 13}, "states_at_the_fermi_level_per_eV_per_atom_of_its_element": {"Y 4d": 0.83, "Hf 5d": 1.05, "Ni 3d": 0.28, "Cu 3d": 0.15, "Al 3p": 0.34}}, "ground_state": {"method": "r²SCAN", "program": "our DFT code", "energy_above_hull_meV_per_atom": 40, "magnetic_order": "none"}, "notes_on_the_results": {"notes": ["Within 1.5 eV of the Fermi level the density of states, per eV and atom and averaged over about 0.1 eV, is highest (0.88) at −0.25 eV. It stays above half of that from −1.68 to +0.23 eV, which reaches beyond those 1.5 eV. Within 1.5 eV of the Fermi level it is lowest (0.20) at +0.45 eV."]}, "run_times": {"this_property": ["Our DFT code, r²SCAN single point with density of states (9 atoms, 324 k-points, 2,304-point k-mesh for the density of states): 49 s on 16 vCPUs (AMD EPYC)."]}}